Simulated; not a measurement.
{"formula": "RbTlBr2", "space_group": "P4/mmm", "property": "band gap", "method": {"name": "HSE06, without phonons or spin–orbit coupling, but for the values that name the coupling", "program": "dft", "known_error": "In our tests on ten halides of Tl or Pb, HSE06 without spin–orbit coupling missed the measured gap by 0.3 eV on average, either way."}, "notes": ["The change that spin–orbit coupling makes to the gap is from HSE06 made self-consistent with it.", "In our tests on five halides of Tl or Pb, HSE06's gap with the coupling was 0.4 to 1.0 eV narrower than the measured one."], "values": {"band_gap_eV": 2.71, "gap_type": "indirect", "valence_top_at": "M", "conduction_bottom_at": "Z", "least_direct_gap_eV": 3.47, "least_direct_gap_at": "Z", "band_gap_with_spin_orbit_eV": 2.36, "least_direct_gap_with_spin_orbit_eV": 3.09}, "structure": {"cell": {"a": 5.658, "c": 4.007}, "sites": [["Rb", "1a", 0, 0, 0], ["Tl", "1c", 0.5, 0.5, 0], ["Br", "2e", 0, 0.5, 0.5]], "relaxed_in": "r²SCAN+rVV10", "starting_structure": "a calculated one from the Alexandria database"}, "ground_state": {"method": "r²SCAN+rVV10", "program": "dft", "energy_above_hull_meV_per_atom": 1, "band_gap_eV": 2.38, "band_gap_with_spin_orbit_eV": 2.01, "magnetic_order": "none"}, "run_times": {"this_property": ["HSE06 single point with band energies, 2 runs (4 atoms, bands at 1 k-point): 6 s (64 k-points) and 6 s (36 k-points) on 16 vCPUs.", "HSE06+SOC single point with band energies (4 atoms, 36 k-points, bands at 1 k-point): 27 s on 16 vCPUs (Intel Xeon).", "Together these used 10 vCPU-minutes."]}}